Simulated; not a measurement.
{"subject": "Diffusion of Ag in place of Si, with one Si vacancy, along the (112)[1-10] symmetric tilt boundary of MoSi2 (C11b)", "series": ["Vacancies, alone or with a guest, diffusing along the (112)[1-10] symmetric tilt boundary of MoSi2 (C11b), in which the moving element changes", "Diffusion of Ag in place of Si, with one Si vacancy, along grain boundaries of MoSi2 (C11b), in which the boundary changes"], "method": "Plane-wave PAW r²SCAN, at a cutoff of 450 eV, with no spin–orbit coupling, zero-point energy, tunnelling or entropy. The periodic cell has 168 sites and one defect, 9.1 Å from its images. Its size is fixed, as are the atoms at its second boundary, 14.1 Å away. The perfect crystal's cell has 81 sites, and meshes that are about as dense. A learned potential proposed the defect's forms and the hops between them, some of several atoms at once, within about 4.5 Å of the boundary. An optimiser of ours then relaxed on r²SCAN's forces the forms that might be lowest, and the forms and saddles of the lowest routes, aiming at 0.03 eV/Å, on 5 k-points and with a Gaussian smearing of 0.25 eV. Those runs had no spin. It passed by those of the host's hops that the potential, corrected by the case's DFT results, put about 0.3 eV or more under their route's top. Hops in which atoms pass from site to site in a ring round the cell, or that take an antisite about half its width from the rest of the defect, were left out. Each relaxed hop was traced from end to end, in steps that move no atom by more than about 1 Å, so a short one may have no points but its ends and its top. No frequencies were calculated. Each energy is a single point on 24 k-points, with a search for lower electronic states, extrapolated from a smearing of 0.15 eV. There the program solves a few k-points and interpolates to the rest, and the search's trials take a coarser mesh. The other methods are such single points on r²SCAN's deciding structures, on 24 k-points, scaled to their own volume of MoSi2: PBEsol (330 eV, lengths × 0.9978) and RPBE (330 eV, lengths × 1.0101). Lengths, charges and moments are r²SCAN's. A route is a chain of hops that carries Ag on without end, at least partly along the named direction, and its migration barrier is its highest point over that defect's lowest form. A guest and its vacancy or extra atom travel together, within about half the cell's width, so routes on which they part are left out. Of the host's atoms only Si was sent from site to site, so forms and routes with antisites weren't sought, though any that turned up count. They could raise or lower the barrier. Each migration barrier counts from the lowest state in its own cell, so where the boundary binds the mover it can have a higher one than the crystal and still carry more.", "known_errors": "In random cases without a gap, a second search, twice as hard and on another potential, changed the easiest direction's value by 0.03 eV on average (2% of the mean value), and by over 0.1 eV in 4 of 32, and the other direction's by 0.02 eV on average (1% of the mean value), and by over 0.1 eV in 3 of 32. In tests, mostly of metals' grain boundaries, a new search in a cell of about twice the area changed the easiest direction's value by 0.15 eV on average (8% of the mean value), and by over 0.1 eV in 7 of 12, and the other direction's by 0.13 eV on average (6% of the mean value), and by over 0.1 eV in 3 of 11. One ordered boundary or interface at 0 K isn't a real one, which is more disordered and has many routes. In MoSi2 and WSi2 a defect's energy can converge slowly with the cell's size. So a weak binding's sign may differ at a lower coverage. For Si sites at this twin the two cells' errors mostly cancel, so the perfect crystal's usual cell is kept. ", "lab_check": "Too few measurements could be compared to pass or fail our migration barriers in conducting compounds. The mean error of r²SCAN was 1.56 eV for 3 loosely measured activation energies of guests in films of TiN (205% of their size, with all of ours too high). Such measurements disagree widely, and a film may have open gaps between its grains.", "clean_boundary": {"method": "r²SCAN", "crystal": "C11b", "disorientation_deg": 60.05, "energy_J_m2": 1.623, "excess_volume_A": 0.39, "work_of_separation_J_m2": 3.45, "roomiest_hole_radius_A": 2.3, "roomiest_hole_radius_in_the_bulk_A": 1.73, "repeat_in_coincidence_cells": 1, "found_by": "A search of 1,605 trials on interatomic potentials, ranked by the learned PET-MAD, varied the grains' slide, the boundary's number of atoms and its repeat, at the crystal's composition. r²SCAN relaxed the lowest candidates, and this is the lowest of those that ended soundly, or the simplest that ties with it."}, "doubts": ["Some of these results are doubtful; see the notes after them."], "in_the_perfect_crystal": [{"defect": "Ag in place of Si, with one Si vacancy", "searched": {"PET-MAD": {"starts": 42, "forms": 11, "paths": 15}, "r²SCAN": {"forms": 2, "paths": 2}}, "forms": [{"form": "A", "Ag": {"neighbours_A": {"Si": [2.54, 2.54, 2.7, 2.71, 3.01, 3.01], "Mo": [2.65, 2.66, 2.77, 2.77, 2.91]}, "next_atom_beyond_those_A": 3.32, "Voronoi_volume_A3": 15.9, "from_the_nearest_Si_site_A": 0.26, "Bader_charge_e": -0.29}, "emptiest_Si_site_before_it_was_emptied": {"neighbours_A": {"Si": [2.58, 2.63, 2.63, 2.63, 2.63, 3.2, 3.2, 3.2, 3.2], "Mo": [2.6, 2.6, 2.6, 2.6, 2.62]}, "next_atom_beyond_those_A": 4.11, "Voronoi_volume_A3": 13.4}, "nearest_atom_to_that_site_now_A": 2.37, "Ag_to_that_A": 2.37, "over_the_lowest_form_eV": {"r²SCAN": 0.0}}, {"form": "B", "Ag": {"neighbours_A": {"Si": [2.57, 2.57, 2.58, 2.66, 2.66], "Mo": [2.69, 2.7, 2.7, 2.78, 2.78]}, "next_atom_beyond_those_A": 3.19, "Voronoi_volume_A3": 14.4, "from_the_nearest_Si_site_A": 0.13, "Bader_charge_e": -0.39}, "emptiest_Si_site_before_it_was_emptied": {"neighbours_A": {"Si": [2.58, 2.63, 2.63, 2.63, 2.63, 3.2, 3.2, 3.2, 3.2], "Mo": [2.6, 2.6, 2.6, 2.6, 2.62]}, "next_atom_beyond_those_A": 4.11, "Voronoi_volume_A3": 13.4}, "nearest_atom_to_that_site_now_A": 2.47, "Ag_to_that_A": 3.08, "over_the_lowest_form_eV": {"r²SCAN": 0.51}}], "main_hops": [{"hop": 1, "between_forms": ["A", "A"], "atoms_that_move_A": [["Ag", 2.12]], "Ag_at_the_top": {"neighbours_A": {"Mo": [2.55, 2.56, 2.94, 2.94], "Si": [2.55, 2.55, 2.74, 2.74, 3.03, 3.08]}, "next_atom_beyond_those_A": 3.49, "Voronoi_volume_A3": 16.9, "Bader_charge_e": -0.22}, "top_over_its_two_ends_eV": {"r²SCAN": [0.09, 0.09]}, "top_over_the_lowest_form_eV": {"r²SCAN": 0.09}}, {"hop": 2, "between_forms": ["A", "B"], "atoms_that_move_A": [["Si", 2.6]], "Si_at_the_top": {"neighbours_A": {"Mo": [2.38, 2.46, 2.85], "Si": [2.48, 2.61, 2.81], "Ag": [2.57]}, "next_atom_beyond_those_A": 3.07, "Voronoi_volume_A3": 16.4, "Bader_charge_e": 0.07}, "top_over_its_two_ends_eV": {"r²SCAN": [0.91, 0.39]}, "top_over_the_lowest_form_eV": {"r²SCAN": 0.91}}], "lowest_route_in_any_direction": {"hops_in_a_repeat": 10, "repeat_A": 4.53, "highest_hop": 2}}], "at_the_boundary": [{"defect": "Ag in place of Si, with one Si vacancy", "searched": {"PET-MAD": {"starts": 96, "forms": 81, "paths": 216}, "r²SCAN": {"forms": 32, "paths": 26, "further_tops_looked_at": 27}}, "forms": [{"form": "A", "Ag": {"height_A": 0.0, "neighbours_A": {"Mo": [2.72, 2.72, 3.1, 3.1, 3.13, 3.13], "Si": [2.91, 2.91, 2.91, 2.91, 3.32, 3.32]}, "next_atom_beyond_those_A": 3.63, "Voronoi_volume_A3": 19.4, "from_the_nearest_Si_site_A": 1.13, "Bader_charge_e": -0.26}, "emptiest_Si_site_before_it_was_emptied": {"height_A": 1.13, "neighbours_A": {"Si": [2.26, 2.43, 2.61, 2.61, 2.98, 2.98], "Mo": [2.44, 2.56, 2.73, 2.73]}, "next_atom_beyond_those_A": 3.59, "Voronoi_volume_A3": 13.9}, "nearest_atom_to_that_site_now_A": 1.34, "Ag_to_that_A": 4.69, "host_atoms_well_off_their_sites": 2, "over_the_lowest_form_eV": {"r²SCAN": 0.0}}, {"form": "B", "Ag": {"height_A": 0.0, "neighbours_A": {"Mo": [2.72, 2.72, 3.13, 3.13, 3.15, 3.15], "Si": [2.86, 2.86, 2.86, 2.86, 3.38, 3.38]}, "next_atom_beyond_those_A": 3.66, "Voronoi_volume_A3": 19.5, "from_the_nearest_Si_site_A": 1.13, "Bader_charge_e": -0.25, "moment_muB": 0.06}, "emptiest_Si_site_before_it_was_emptied": {"height_A": 1.13, "neighbours_A": {"Si": [2.26, 2.43, 2.61, 2.61, 2.98, 2.98], "Mo": [2.44, 2.56, 2.73, 2.73]}, "next_atom_beyond_those_A": 3.59, "Voronoi_volume_A3": 13.9}, "nearest_atom_to_that_site_now_A": 1.13, "Ag_to_that_A": 1.13, "over_the_lowest_form_eV": {"r²SCAN": 0.09}}, {"form": "C", "Ag": {"height_A": 0.0, "neighbours_A": {"Si": [2.65, 2.66, 2.73, 2.73], "Mo": [2.76, 2.76, 2.8, 2.88]}, "next_atom_beyond_those_A": 3.48, "Voronoi_volume_A3": 18.5, "from_the_nearest_Si_site_A": 1.33, "Bader_charge_e": -0.27}, "emptiest_Si_site_before_it_was_emptied": {"height_A": 1.13, "neighbours_A": {"Si": [2.26, 2.43, 2.61, 2.61, 2.98, 2.98], "Mo": [2.44, 2.56, 2.73, 2.73]}, "next_atom_beyond_those_A": 3.59, "Voronoi_volume_A3": 13.9}, "nearest_atom_to_that_site_now_A": 1.52, "Ag_to_that_A": 4.71, "host_atoms_well_off_their_sites": 2, "over_the_lowest_form_eV": {"r²SCAN": 0.55}}, {"form": "D", "Ag": {"height_A": 1.09, "neighbours_A": {"Si": [2.26, 2.46, 2.56, 2.56, 2.95, 2.95], "Mo": [2.64, 2.66, 2.8, 2.8]}, "next_atom_beyond_those_A": 3.52, "Voronoi_volume_A3": 14.7, "from_the_nearest_Si_site_A": 0.06, "Bader_charge_e": -0.61}, "emptiest_Si_site_before_it_was_emptied": {"height_A": 1.13, "neighbours_A": {"Si": [2.26, 2.43, 2.61, 2.61, 2.98, 2.98], "Mo": [2.44, 2.56, 2.73, 2.73]}, "next_atom_beyond_those_A": 3.59, "Voronoi_volume_A3": 13.9}, "nearest_atom_to_that_site_now_A": 1.86, "Ag_to_that_A": 4.53, "over_the_lowest_form_eV": {"r²SCAN": 1.67}}, {"form": "E", "Ag": {"height_A": 1.36, "neighbours_A": {"Mo": [2.7, 2.7, 2.72, 2.84, 2.88], "Si": [2.7, 2.7, 2.75, 2.84]}, "next_atom_beyond_those_A": 3.41, "Voronoi_volume_A3": 17.9, "from_the_nearest_Si_site_A": 0.1, "Bader_charge_e": -0.41}, "emptiest_Si_site_before_it_was_emptied": {"height_A": 2.75, "neighbours_A": {"Si": [2.59, 2.65, 2.65, 2.67, 2.73, 2.98, 2.98, 3.23, 3.23], "Mo": [2.59, 2.59, 2.63, 2.63, 2.75]}, "next_atom_beyond_those_A": 4.11, "Voronoi_volume_A3": 13.7}, "nearest_atom_to_that_site_now_A": 2.5, "Ag_to_that_A": 2.5, "over_the_lowest_form_eV": {"r²SCAN": 2.05}}, {"form": "F", "Ag": {"height_A": 2.55, "neighbours_A": {"Mo": [2.68, 2.68, 2.78, 2.8, 2.87], "Si": [2.76, 2.76, 2.77, 2.81, 2.81, 2.82, 3.31, 3.31]}, "next_atom_beyond_those_A": 4.1, "Voronoi_volume_A3": 16.8, "from_the_nearest_Si_site_A": 0.23, "Bader_charge_e": -0.37}, "emptiest_Si_site_before_it_was_emptied": {"height_A": 1.34, "neighbours_A": {"Si": [2.59, 2.61, 2.61, 2.69, 2.73], "Mo": [2.59, 2.64, 2.64, 2.66, 2.75]}, "next_atom_beyond_those_A": 3.39, "Voronoi_volume_A3": 14.5}, "nearest_atom_to_that_site_now_A": 2.39, "Ag_to_that_A": 2.39, "over_the_lowest_form_eV": {"r²SCAN": 2.39}}], "main_hops": [{"hop": 1, "between_forms": ["C", "D"], "atoms_that_move_A": [["Si", 2.48], ["Si", 2.19], ["Ag", 1.28], ["Si", 1.15]], "Ag_at_the_top": {"height_A": 0.76, "neighbours_A": {"Si": [2.34, 2.62, 2.63, 2.69], "Mo": [2.68, 2.72, 2.78, 2.79]}, "next_atom_beyond_those_A": 3.14, "Voronoi_volume_A3": 16.3, "Bader_charge_e": -0.41, "moment_muB": 0.04}, "top_over_its_two_ends_eV": {"r²SCAN": [1.56, 0.45]}, "top_over_the_lowest_form_eV": {"r²SCAN": 2.11}}, {"hop": 2, "between_forms": ["C", "B"], "atoms_that_move_A": [["Si", 1.81], ["Si", 1.51]], "Si_at_the_top": {"height_A": 0.59, "neighbours_A": {"Si": [2.17, 2.36, 2.77, 2.78], "Mo": [2.32, 2.59]}, "next_atom_beyond_those_A": 2.91, "Voronoi_volume_A3": 15.1, "Bader_charge_e": -0.32, "moment_muB": 0.0}, "top_over_its_two_ends_eV": {"r²SCAN": [1.64, 2.1]}, "top_over_the_lowest_form_eV": {"r²SCAN": 2.19}}, {"hop": 3, "between_forms": ["E", "F"], "atoms_that_move_A": [["Ag", 2.29]], "Ag_at_the_top": {"height_A": 1.95, "neighbours_A": {"Mo": [2.53, 2.53, 2.57, 2.69], "Si": [3.01, 3.01]}, "next_atom_beyond_those_A": 3.45, "Voronoi_volume_A3": 19.9, "Bader_charge_e": -0.33}, "top_over_its_two_ends_eV": {"r²SCAN": [1.22, 0.87]}, "top_over_the_lowest_form_eV": {"r²SCAN": 3.27}}, {"hop": 4, "between_forms": ["one that isn't listed", "one that isn't listed"], "atoms_that_move_A": [["Si", 2.42], ["Si", 2.22]], "Si_at_the_top": {"height_A": 3.99, "neighbours_A": {"Mo": [2.36, 2.38, 2.39, 2.41], "Si": [2.76]}, "next_atom_beyond_those_A": 3.28, "Voronoi_volume_A3": 16.4, "Bader_charge_e": 0.04}, "top_over_the_lowest_form_eV": {"r²SCAN": 3.35}}], "lowest_route_along_[1-10]": {"hops_in_a_repeat": 10, "repeat_A": {"[1-10]": 4.53, "[11-1]": 0.0}, "highest_hop": 2, "migration_barrier_eV": {"r²SCAN": 2.19, "PBEsol": 2.13, "RPBE": 2.01}}, "lowest_route_along_[11-1]": {"hops_in_a_repeat": 12, "repeat_A": {"[1-10]": 0.0, "[11-1]": 4.52}, "highest_hop": 4, "migration_barrier_eV": {"r²SCAN": 3.35, "PBEsol": 3.35, "RPBE": 3.1}}}], "result": {"along [1-10]": {"migration_barrier_eV": {"r²SCAN": 2.19, "PBEsol": 2.13, "RPBE": 2.01}}, "along [11-1]": {"migration_barrier_eV": {"r²SCAN": 3.35, "PBEsol": 3.35, "RPBE": 3.1}}, "segregation_energy_eV_negative_if_bound": {"r²SCAN": -2.9, "PBEsol": -3.01, "RPBE": -2.75}, "easiest_top_over_the_lowest_state_in_the_perfect_crystal_eV": {"r²SCAN": -0.71, "PBEsol": -0.88, "RPBE": -0.75}, "with_the_segregation_energy_counted": {"about": "That difference plus the segregation energy is the change in the activation energy of the flux that this defect carries, while it's dilute and in equilibrium with the perfect crystal. A strongly bound one soon fills its sites, and then gains less. Another defect may carry more."}, "log10_rates": {"about": "The common logarithm of (kT/h) exp(−E/kT), per second, with that migration barrier as E. The prefactor is assumed, and entropies and correlation are left out, so it may be off by a few powers of ten. It's for a defect that is already there.", "at_100_C": {"easiest direction": {"r²SCAN": -16.7, "PBEsol": -15.9, "RPBE": -14.3, "spread": 2.4}}, "at_400_C": {"easiest direction": {"r²SCAN": -3.2, "PBEsol": -2.8, "RPBE": -1.9, "spread": 1.3}}}}, "structures": {"of": "Ag in place of Si, with one Si vacancy, at the boundary, relaxed in r²SCAN", "cell_A": [[9.056, 0.0, 0.0], [4.528, 9.0347, 0.0], [0.0, 0.0, 28.2001]], "boundary_at_z_A": 14.1, "symbols": "Mo Mo Mo Mo Si Si Si Si Si Si Si Si Si Si Si Si Si Si Si Si Mo Mo Mo Mo Mo Mo Mo Mo Mo Mo Mo Mo Mo Mo Mo Mo Mo Mo Mo Mo Mo Mo Mo Mo Mo Mo Mo Mo Mo Mo Mo Mo Mo Mo Mo Mo Mo Mo Mo Mo Mo Mo Mo Mo Mo Mo Mo Mo Mo Mo Mo Mo Si Si Si Si Si Si Si Si Si Si Si Si Si Si Si Si Si Si Si Si Si Si Si Si Si Si Si Si Si Si Si Si Si Si Si Si Si Si Si Si Si Si Si Si Si Si Si Si Si Si Si Si Si Si Si Si Si Si Si Si Si Si Si Si Si Si Si Si Si Si Si Si Si Si Si Si Si Si Si Si Si Si Si Si Si Si Si Si Si Si Si Si Si Si Ag", "lowest_form_A": [[1.13, 0.52, 0.0], [5.66, 0.52, 0.0], [5.66, 5.03, 0.0], [10.19, 5.03, 0.0], [3.4, 4.01, 1.13], [1.13, 2.73, 1.34], [1.13, 2.73, 26.86], [3.4, 4.01, 27.07], [7.92, 4.01, 1.13], [5.66, 2.73, 1.34], [5.66, 2.73, 26.86], [7.92, 4.01, 27.07], [7.92, 8.53, 1.13], [5.66, 7.25, 1.34], [5.66, 7.25, 26.86], [7.92, 8.53, 27.07], [12.45, 8.53, 1.13], [10.19, 7.25, 1.34], [10.19, 7.25, 26.86], [12.45, 8.53, 27.07], [3.4, 1.69, 2.21], [1.13, 2.82, 4.11], [3.4, 3.95, 6.11], [1.13, 0.55, 8.06], [3.38, 1.68, 10.04], [1.13, 2.86, 11.87], [3.16, 3.9, 14.1], [1.13, 2.86, 16.33], [3.38, 1.68, 18.16], [1.13, 0.55, 20.14], [3.4, 3.95, 22.09], [1.13, 2.82, 24.09], [3.4, 1.69, 25.99], [7.92, 1.69, 2.21], [5.66, 2.82, 4.11], [7.92, 3.95, 6.11], [5.66, 0.56, 8.04], [7.94, 1.68, 10.04], [5.66, 2.78, 11.93], [8.16, 3.9, 14.1], [5.66, 2.78, 16.27], [7.94, 1.68, 18.16], [5.66, 0.56, 20.16], [7.92, 3.95, 22.09], [5.66, 2.82, 24.09], [7.92, 1.69, 25.99], [7.92, 6.21, 2.21], [5.66, 7.34, 4.11], [7.92, 8.47, 6.11], [5.66, 5.08, 8.06], [7.92, 6.2, 10.03], [5.66, 7.32, 12.02], [8.06, 8.41, 14.1], [5.66, 7.32, 16.18], [7.92, 6.2, 18.17], [5.66, 5.08, 20.14], [7.92, 8.47, 22.09], [5.66, 7.34, 24.09], [7.92, 6.21, 25.99], [12.45, 6.21, 2.21], [10.19, 7.34, 4.11], [12.45, 8.47, 6.11], [10.19, 5.08, 8.03], [12.45, 6.2, 10.03], [10.19, 7.31, 11.89], [12.32, 8.41, 14.1], [10.19, 7.31, 16.31], [12.45, 6.2, 18.17], [10.19, 5.08, 20.17], [12.45, 8.47, 22.09], [10.19, 7.34, 24.1], [12.45, 6.21, 25.99], [1.13, 0.56, 2.77], [3.4, 3.96, 3.57], [3.4, 1.7, 4.77], [1.13, 0.55, 5.45], [1.13, 2.82, 6.73], [3.4, 1.68, 7.43], [3.4, 3.96, 8.74], [1.13, 2.78, 9.34], [1.13, 0.53, 10.74], [3.43, 3.96, 11.42], [3.42, 1.71, 12.74], [1.13, 2.13, 14.1], [3.42, 1.71, 15.46], [3.43, 3.96, 16.78], [1.13, 0.53, 17.46], [1.13, 2.78, 18.86], [3.4, 3.96, 19.45], [3.4, 1.68, 20.77], [1.13, 2.82, 21.47], [1.13, 0.55, 22.75], [3.4, 1.7, 23.43], [3.4, 3.96, 24.63], [1.13, 0.56, 25.43], [5.66, 0.56, 2.76], [7.92, 3.96, 3.57], [7.92, 1.7, 4.77], [5.66, 0.55, 5.44], [5.66, 2.83, 6.74], [7.92, 1.68, 7.43], [7.91, 3.96, 8.74], [5.66, 2.83, 9.42], [5.66, 0.56, 10.58], [7.89, 3.96, 11.42], [7.89, 1.71, 12.74], [5.66, 0.47, 12.97], [5.66, 0.47, 15.23], [7.89, 1.71, 15.46], [7.89, 3.96, 16.78], [5.66, 0.56, 17.62], [5.66, 2.83, 18.78], [7.91, 3.96, 19.45], [7.92, 1.68, 20.77], [5.66, 2.83, 21.46], [5.66, 0.55, 22.76], [7.92, 1.7, 23.43], [7.92, 3.96, 24.63], [5.66, 0.56, 25.44], [5.66, 5.08, 2.77], [7.92, 8.47, 3.57], [7.92, 6.22, 4.77], [5.66, 5.07, 5.46], [5.66, 7.34, 6.75], [7.92, 6.2, 7.43], [7.91, 8.47, 8.74], [5.66, 7.32, 9.44], [5.66, 5.1, 10.78], [7.9, 8.46, 11.43], [7.93, 6.22, 12.76], [1.13, -0.22, 14.1], [7.93, 6.22, 15.44], [7.9, 8.46, 16.77], [5.66, 5.1, 17.42], [5.66, 7.32, 18.76], [7.91, 8.47, 19.46], [7.92, 6.2, 20.77], [5.66, 7.34, 21.45], [5.66, 5.07, 22.74], [7.92, 6.22, 23.43], [7.92, 8.47, 24.63], [5.66, 5.08, 25.43], [10.19, 5.08, 2.76], [12.45, 8.47, 3.57], [12.45, 6.22, 4.77], [10.19, 5.07, 5.43], [10.19, 7.35, 6.73], [12.46, 6.2, 7.43], [12.46, 8.47, 8.74], [10.19, 7.33, 9.38], [10.19, 5.06, 10.55], [12.47, 8.46, 11.43], [12.44, 6.22, 12.76], [10.19, 5.03, 12.96], [10.19, 5.03, 15.24], [12.44, 6.21, 15.44], [12.47, 8.46, 16.77], [10.19, 5.06, 17.65], [10.19, 7.33, 18.82], [12.46, 8.47, 19.46], [12.46, 6.2, 20.77], [10.19, 7.35, 21.47], [10.19, 5.07, 22.77], [12.45, 6.22, 23.43], [12.45, 8.47, 24.63], [10.19, 5.08, 25.44], [5.66, 4.98, 14.1]], "top_of_the_easiest_route_A": [[1.13, 0.52, 0.0], [5.66, 0.52, 0.0], [5.66, 5.03, 0.0], [10.19, 5.03, 0.0], [3.4, 4.01, 1.13], [1.13, 2.73, 1.34], [1.13, 2.73, 26.86], [3.4, 4.01, 27.07], [7.92, 4.01, 1.13], [5.66, 2.73, 1.34], [5.66, 2.73, 26.86], [7.92, 4.01, 27.07], [7.92, 8.53, 1.13], [5.66, 7.25, 1.34], [5.66, 7.25, 26.86], [7.92, 8.53, 27.07], [12.45, 8.53, 1.13], [10.19, 7.25, 1.34], [10.19, 7.25, 26.86], [12.45, 8.53, 27.07], [3.39, 1.7, 2.21], [1.13, 2.84, 4.1], [3.39, 3.98, 6.1], [1.12, 0.59, 8.05], [3.38, 1.72, 10.03], [1.08, 2.87, 11.91], [3.41, 3.92, 14.08], [1.14, 2.78, 16.27], [3.42, 1.64, 18.18], [1.14, 0.52, 20.15], [3.4, 3.92, 22.1], [1.14, 2.8, 24.1], [3.4, 1.69, 25.99], [7.92, 1.7, 2.21], [5.65, 2.84, 4.1], [7.92, 3.98, 6.1], [5.65, 0.59, 8.05], [7.9, 1.73, 10.03], [5.67, 2.93, 11.84], [7.94, 3.96, 14.1], [5.68, 2.72, 16.22], [7.93, 1.64, 18.18], [5.67, 0.52, 20.17], [7.93, 3.92, 22.1], [5.66, 2.8, 24.1], [7.93, 1.69, 25.99], [7.92, 6.22, 2.2], [5.65, 7.35, 4.1], [7.92, 8.5, 6.1], [5.65, 5.11, 8.02], [7.91, 6.25, 10.02], [5.65, 7.35, 11.95], [8.2, 8.47, 14.12], [5.67, 7.24, 16.27], [7.93, 6.15, 18.19], [5.67, 5.04, 20.16], [7.93, 8.44, 22.1], [5.66, 7.32, 24.1], [7.93, 6.2, 25.99], [12.45, 6.22, 2.21], [10.18, 7.35, 4.1], [12.44, 8.5, 6.11], [10.18, 5.11, 8.02], [12.44, 6.24, 10.02], [10.18, 7.3, 11.9], [12.34, 8.42, 14.14], [10.2, 7.22, 16.34], [12.47, 6.15, 18.18], [10.2, 5.04, 20.18], [12.46, 8.44, 22.1], [10.19, 7.32, 24.1], [12.46, 6.2, 25.99], [1.13, 0.57, 2.76], [3.39, 3.97, 3.56], [3.39, 1.72, 4.76], [1.12, 0.57, 5.45], [1.12, 2.85, 6.73], [3.38, 1.71, 7.42], [3.38, 3.99, 8.72], [1.12, 2.83, 9.39], [1.1, 0.58, 10.72], [3.38, 3.98, 11.37], [3.05, 1.63, 12.69], [3.32, 1.64, 15.48], [3.42, 3.89, 16.8], [1.15, 0.5, 17.48], [1.14, 2.74, 18.81], [3.41, 3.91, 19.48], [3.4, 1.64, 20.78], [1.14, 2.79, 21.47], [1.14, 0.53, 22.76], [3.4, 1.68, 23.44], [3.4, 3.94, 24.63], [1.14, 0.55, 25.44], [5.66, 0.57, 2.76], [7.92, 3.97, 3.56], [7.92, 1.72, 4.76], [5.65, 0.57, 5.44], [5.65, 2.86, 6.72], [7.91, 1.71, 7.43], [7.92, 3.99, 8.72], [5.64, 2.83, 9.34], [5.65, 0.6, 10.73], [7.9, 4.0, 11.37], [7.9, 1.71, 12.75], [5.84, 0.28, 15.28], [5.26, 1.38, 13.51], [8.02, 1.67, 15.4], [7.92, 3.89, 16.81], [5.66, 0.49, 17.64], [5.67, 2.76, 18.8], [7.94, 3.91, 19.48], [7.94, 1.65, 20.78], [5.67, 2.8, 21.47], [5.67, 0.53, 22.77], [7.93, 1.68, 23.44], [7.93, 3.94, 24.63], [5.66, 0.55, 25.44], [5.66, 5.09, 2.76], [7.92, 8.49, 3.57], [7.92, 6.24, 4.76], [5.65, 5.09, 5.43], [5.65, 7.38, 6.74], [7.91, 6.24, 7.42], [7.91, 8.52, 8.75], [5.64, 7.39, 9.4], [5.64, 5.16, 10.57], [7.94, 8.49, 11.43], [7.94, 6.31, 12.77], [5.66, 5.08, 12.96], [5.69, 4.96, 15.21], [7.94, 6.25, 15.42], [7.92, 8.42, 16.77], [5.68, 5.04, 17.6], [5.67, 7.3, 18.8], [7.93, 8.44, 19.46], [7.93, 6.17, 20.78], [5.67, 7.32, 21.47], [5.67, 5.04, 22.77], [7.93, 6.2, 23.44], [7.93, 8.46, 24.63], [5.66, 5.07, 25.44], [10.18, 5.09, 2.76], [12.45, 8.49, 3.57], [12.44, 6.24, 4.76], [10.18, 5.09, 5.43], [10.18, 7.38, 6.73], [12.44, 6.24, 7.42], [12.44, 8.52, 8.76], [10.18, 7.38, 9.38], [10.18, 5.11, 10.57], [12.41, 8.52, 11.49], [12.42, 6.29, 12.76], [10.18, 5.04, 12.97], [10.2, 4.95, 15.22], [12.47, 6.22, 15.41], [12.52, 8.42, 16.79], [10.2, 4.99, 17.64], [10.2, 7.27, 18.85], [12.47, 8.44, 19.47], [12.46, 6.17, 20.78], [10.2, 7.32, 21.48], [10.2, 5.04, 22.77], [12.46, 6.2, 23.44], [12.46, 8.46, 24.63], [10.19, 5.07, 25.44], [1.17, 0.5, 14.14]]}, "notes_on_the_results": {"doubts": ["For Ag in place of Si, with one Si vacancy, at the boundary: in this narrow cell it can travel through its periodic image, by a closed row of displaced atoms or by leaving a part of itself behind, which is no lone defect's route. Such forms, and the hops whose proposed paths do so, were set aside. "]}, "run_times": ["search for forms and paths on the learned potential PET-MAD, 3 runs (167 atoms): 92 to 1,264 s each on 16 vCPUs (AMD EPYC, AMD EPYC 9755, Intel Xeon).", "r²SCAN relaxations of forms, paths and saddles in the DFT code, 22 runs (167 atoms): 11 to 164 s each on one H100.", "force constants on the learned potential PET-MAD, from which DFT's optimiser starts, 15 runs (167 atoms): 41 to 432 s each on 8 vCPUs (AMD EPYC, AMD EPYC 9755, Intel Xeon).", "search for forms and paths on the learned potential PET-MAD, 23 runs (80 to 167 atoms): 2 to 808 s each on 8 vCPUs (AMD EPYC, AMD EPYC 9755, Intel Xeon).", "r²SCAN single point, with a search for lower electronic states, in the DFT code, 10 runs (167 atoms): 40 to 69 s each on one H100.", "PBEsol stresses of the perfect crystal, for its lattice, in the DFT code (3 atoms): 20 s on 16 vCPUs (AMD EPYC).", "PBEsol single point, with a search for lower electronic states, in the DFT code, 4 runs (167 to 168 atoms): 23 to 26 s each on one H100.", "RPBE stresses of the perfect crystal, for its lattice, in the DFT code (3 atoms): 19 s on 16 vCPUs (AMD EPYC).", "RPBE single point, with a search for lower electronic states, in the DFT code, 4 runs (167 to 168 atoms): 21 to 31 s each on one H100.", "r²SCAN single point, with a search for lower electronic states, in the DFT code (168 atoms): 41 s on one H200.", "r²SCAN relaxations of forms, paths and saddles in the DFT code, 3 runs (80 atoms): 186 to 600 s each on 8 vCPUs (AMD EPYC 9755).", "r²SCAN single point, with a search for lower electronic states, in the DFT code, 5 runs (80 to 81 atoms): 231 to 454 s each on 8 vCPUs (AMD EPYC, AMD EPYC 9755).", "PBEsol single point, with a search for lower electronic states, in the DFT code, 3 runs (80 to 81 atoms): 128 to 146 s each on 8 vCPUs (AMD EPYC, AMD EPYC 9755).", "RPBE single point, with a search for lower electronic states, in the DFT code, 3 runs (80 to 81 atoms): 134 to 168 s each on 8 vCPUs (AMD EPYC, AMD EPYC 9755)."]}